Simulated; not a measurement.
{"formula": "AgAu3Zn2", "space_group": "Cmmm", "property": "plasma frequency and Fermi velocity", "method": {"name": "r²SCAN", "program": "The DFT code and BoltzTraP2 26.3.1", "known_error": "In our tests on 28 metals, its plasma frequencies missed the measured ones by 13% in the median and were mostly too high, most of all in the magnets Fe and FeSn, at 1.7 and 2.6 times the measured."}, "notes": ["BoltzTraP2 interpolated the bands from 6591 irreducible k-points. The sums over the Fermi surface are at 300 K, without spin–orbit coupling. The plasma frequency is Drude's, unscreened. All electrons are taken to have one mean free path λ, which isn't calculated. Correlations that make electrons heavier are left out."], "structure": {"cell": {"a": 4.61, "b": 13.73, "c": 3.087}, "sites": [["Ag", "2a", 0, 0, 0], ["Au", "2c", 0.5, 0, 0.5], ["Au", "4j", 0, 0.1803, 0.5], ["Zn", "4i", 0, 0.3418, 0]], "relaxed_in": "r²SCAN", "starting_structure": "a calculated one from the Alexandria database"}, "values": {"plasma_frequency_eV": 8.21, "rms_fermi_velocity_1e5_m_per_s": 13.1, "resistivity_times_mean_free_path_1e-16_ohm_m2": 9.82, "lowest_plasma_frequency_eV": 7.75, "highest_plasma_frequency_eV": 8.55, "resistivity_times_mean_free_path_along_best_axis_1e-16_ohm_m2": 8.85, "resistivity_times_mean_free_path_along_worst_axis_1e-16_ohm_m2": 11.2}, "ground_state": {"method": "r²SCAN", "program": "dft", "energy_above_hull_meV_per_atom": 19, "magnetic_order": "none"}, "notes_on_the_results": {"notes": ["The plasma frequency is 8.55 eV along c, 8.29 along a and 7.75 along b, with a root mean square of 8.21. On their own k-mesh, these sums have 0.24 states per eV and atom at the Fermi level.", "The resistivity times λ is 8.85 × 10⁻¹⁶ Ω m² along c, 9.71 along a and 11.2 along b, with a harmonic mean of 9.82."]}, "run_times": {"this_property": ["r²SCAN single point with band energies, 5 runs (6 atoms, 432 k-points): from 13 s (bands at 140 k-points) to 22 s (bands at 320 k-points) on 4 vCPUs (AMD EPYC), summing to 91 s.", "r²SCAN single point with band energies, 9 runs (6 atoms, 432 k-points): from 8 s (bands at 342 k-points) to 15 s (bands at 1,318 k-points) on 16 vCPUs (AMD EPYC), summing to 1.9 min.", "BoltzTraP2, band interpolation and Boltzmann transport, 4 runs (6 atoms, 4 bands): from 8 s (140 irreducible k-points) to 37 s (2,356 irreducible k-points) on 4 vCPUs (AMD EPYC), summing to 64 s.", "BoltzTraP2, band interpolation and Boltzmann transport (6 atoms, 4 bands, 6,591 irreducible k-points): 3.4 min on 32 vCPUs (AMD EPYC).", "Together these used 2.5 vCPU-hours."]}}